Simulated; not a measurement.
{"formula": "La6PdSn2", "space_group": "P-62m", "property": "Bader charges", "method": {"name": "r²SCAN, with Bader's analysis of the density", "program": "our DFT code", "known_error": "In our tests on over 100 crystals, our DFT code's and VASP's mean charges of an element differed by 0.01 e in the median, and by about 0.3 e at most, in perchlorates, where our DFT code's match a calculation with all the electrons."}, "notes": ["Sites are numbered by element in the order of the structure's list, and are given only where an element's atoms differ by 0.05 e or more.", "A Bader charge is not an oxidation state: in a salt it's usually smaller, and in an alloy it also counts how the atoms share the space.", "Our own script averages the atoms' charges, and gives any maximum of the density on a bond between two like atoms of a non-metal or metalloid to those atoms.", "Electrons between the atoms, as in an electride, count as an atom's unless the density has a maximum there.", "The values leave out spin–orbit coupling.", "The remaining notes are on the crystal's structure and ground state.", "r²SCAN can give a metal moments that are too large, or that the real one lacks, and can choose the wrong order."], "caution": "The crystal's structure or ground state is in some doubt; see the notes after the results.", "values": {"mean_charges_e": {"La": 0.96, "Pd": -1.99, "Sn": -1.88}, "charges_of_unlike_sites_e": {"La1": 1.04, "La2": 0.88}, "mean_basin_volumes_Å3": {"La": 29.0, "Pd": 33.6, "Sn": 42.0}}, "structure": {"cell": {"a": 8.737, "c": 4.413}, "sites": [["La", "3f", 0.4136, 0, 0], ["La", "3g", 0.7565, 0, 0.5], ["Pd", "1a", 0, 0, 0], ["Sn", "2d", "1/3", "2/3", 0.5]], "relaxed_in": "r²SCAN", "starting_structure": "a calculated one from the Alexandria database"}, "ground_state": {"method": "r²SCAN", "program": "our DFT code", "energy_above_hull_meV_per_atom": 22, "magnetic_order": "antiferromagnetic", "kind_of_order_is_decided_in_this_method": false}, "notes_on_the_results": {"notes": ["The remaining notes are on the crystal's structure and ground state.", "The magnetic order is undecided, since the lowest states are too close to rank with confidence.", "In its magnetic order, a distortion strains the crystal by up to 0.2% and shifts atoms by up to 0.02 Å, which is averaged out in the structure that is given."]}, "run_times": {"this_property": ["Our DFT code, r²SCAN single point with Bader charges (18 atoms, 198 k-points, spin-polarised): 4.7 min on 16 vCPUs (AMD EPYC)."]}}